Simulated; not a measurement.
{"formula": "La2Pd4CuSi3", "space_group": "P-4m2", "property": "relaxed structure and formation energy", "method": {"name": "r²SCAN", "program": "dft", "known_error": "On alloys and other crystals with few anions or none in our tests, it missed measured formation enthalpies by 0.05 eV per atom and volumes by 1.5% on average. Its competing phases and elements may have used any of our builds. Put on one zero, their energies agreed within 0.13 meV per atom in nine of ten, but about one magnetic run in fifty ended in another state."}, "notes": ["A learned potential took the relaxation's first steps, and DFT finished it. No distortion of lower symmetry was looked for, except any that an order of spins or orbitals brings, so the crystal may be unstable against one.", "The hull is built from a list of measured and predicted phases of these elements, in the same method. Most of those were relaxed by a learned potential and then loosely by DFT, which in a few left the potential's cell as it was.", "In our tests the cohesive energies of 22 transition metals missed by 0.4 eV per atom on average, and a compound carries its elements' errors in proportion.", "The states at the Fermi level are averaged over about 0.1 eV.", "A label such as Pd1 counts that element's sites, in the structure's order.", "The formation energy is relative to double hcp La, fcc Pd (ferromagnetic in r²SCAN, unlike the real metal; the moments lower that metal by about 10 meV per Pd atom), fcc Cu and diamond Si.", "Our list of phases has no other structure of this formula, so none was compared."], "values": {"formation_energy_eV_per_atom": -0.846, "energy_above_hull_meV_per_atom": 14, "cohesive_energy_eV_per_atom": 5.06, "band_gap_eV": 0.0, "states_at_fermi_level_per_eV_per_atom": 0.5, "unenhanced_sommerfeld_coefficient_mJ_per_K2_per_mol_of_atoms": 1.17, "density_g_per_cm3": 7.7, "volume_Å3_per_atom": 18.36, "magnetic_order": "none", "dimensions_of_bonding": 3, "is_polar": false, "nearest_neighbours_Å": {"Pd–Si": 2.42, "Pd–Cu": 2.5, "La–Cu": 3.21}, "neighbours": {"La": "2 Cu at 3.21 Å, 6 Si (2 at 3.21 and 4 at 3.32 Å) and 8 Pd (4 at 3.25 and 4 at 3.33 Å) [1 more Si at 3.78 Å]", "Pd1 and Pd2": "4 Si at 2.49 Å, 4 Pd at 3.05 Å and 4 La at 3.33 Å", "Pd3": "3 Si (1 at 2.42 and 2 at 2.50 Å), 2 Cu at 2.50 Å and 4 La at 3.25 Å", "Cu": "4 Pd at 2.50 Å, 4 Si at 3.05 Å and 4 La at 3.21 Å", "Si1": "4 Pd at 2.50 Å, 4 Cu at 3.05 Å and 4 La at 3.21 Å", "Si2": "5 Pd (1 at 2.42 and 4 at 2.49 Å) and 4 La at 3.32 Å [1 more La at 3.78 Å]"}, "shortest_distances_of_other_pairs_Å": {"Si–Si": 3.93}, "lowest_mixture_of_other_formulas": [{"formula": "LaPd2Si2", "space_group": "I4/mmm", "share_of_atoms": 0.5, "formation_energy_eV_per_atom": -0.958, "structure_is_from": "the Materials Project"}, {"formula": "LaPd2Si", "space_group": "Cmcm", "share_of_atoms": 0.4, "formation_energy_eV_per_atom": -0.954, "structure_is_from": "OQMD"}, {"formula": "Cu", "share_of_atoms": 0.1}], "energy_above_that_mixture_meV_per_atom": 14}, "structure": {"cell": {"a": 4.319, "c": 9.841}, "sites": [["La", "2g", 0, 0.5, 0.2582], ["Pd", "1a", 0, 0, 0], ["Pd", "1b", 0.5, 0.5, 0], ["Pd", "2g", 0, 0.5, 0.6282], ["Cu", "1c", 0.5, 0.5, 0.5], ["Si", "1d", 0, 0, 0.5], ["Si", "2g", 0, 0.5, 0.8744]], "relaxed_in": "r²SCAN", "before_relaxation": {"source": "a calculated one from the Alexandria database", "space_group": "P-4m2", "cell": {"a": 4.348, "c": 9.859}, "sites": [["La", "2g", 0, 0.5, 0.2588], ["Pd", "1a", 0, 0, 0], ["Pd", "1b", 0.5, 0.5, 0], ["Pd", "2g", 0, 0.5, 0.6301], ["Cu", "1c", 0.5, 0.5, 0.5], ["Si", "1d", 0, 0, 0.5], ["Si", "2g", 0, 0.5, 0.8754]]}}, "notes_on_the_results": {"notes": ["No lower state came from starting with parallel or opposed spins."]}, "run_times": {"relaxation_and_ground_state": ["The learned potential PET-MAD, first guess at the structure, which DFT may not use (10 atoms): 16 s on 4 vCPUs (AMD EPYC).", "r²SCAN single point, 9 runs (10 atoms): from 11 s (196 k-points, light settings) to 34 s (486 k-points) on 4 vCPUs (AMD EPYC), summing to 2.9 min.", "r²SCAN single point, 3 runs (20 atoms, spin-polarised, light settings): from 18 s (98 k-points) to 27 s (128 k-points) on 16 vCPUs (AMD EPYC), summing to 67 s.", "r²SCAN relaxation (10 atoms, 196 k-points, 4 steps): 26 s on 4 vCPUs (AMD EPYC).", "r²SCAN relaxation (10 atoms, 486 k-points, 4 steps): 15 s on 16 vCPUs (AMD EPYC).", "r²SCAN single point with band energies (10 atoms, 256 k-points, bands at 126 k-points): 15 s on 16 vCPUs (AMD EPYC).", "Together these used 40 vCPU-minutes."]}}